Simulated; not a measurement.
{"formula": "C4H7LiO2", "space_group": "P2_1/c", "property": "orbital make-up of the electronic states", "method": {"name": "r²SCAN+rVV10, with Löwdin's projections of the states", "program": "our DFT code", "known_error": "In our tests on 61 crystals, our DFT code and VASP agreed within 0.05 eV on a centre and 1 point on a share nine times in ten, but another choice of orbitals often changes a share by 10 to 60% of itself, and typically moves a centre by 0.1 eV, or by 0.3 for an early metal's d and 0.7 for a metal's p."}, "notes": ["Our DFT code projects the states on free atoms' orbitals, made orthogonal by Löwdin's method, and our own script averages over energy, so counts and shares are approximate.", "A shell's centre is the mean energy of the middle 80% of its filled states, over all its element's atoms, and its marks are the means around their 10% and 90% points. Its count includes its share of the bonds, so a formally empty shell has one too.", "Energies are from the valence-band top, and states are counted down to −12 eV. A shell may have gaps between its marks, so its centre is a mean and needn't be a level. Weight in a distant band can pull a mark far out, and the centre too.", "The shares of the highest filled and the lowest empty state are means over any states that are degenerate with them. Those within 0.3 eV can differ, since a flatter band nearby can outweigh that state.", "The rest of the states lies in shells that aren't named, such as most elements' outer s, or in no orbital, as between the atoms. Most metals' empty p shells aren't projected on, so their neighbours' counts and shares take in part of that weight.", "The remaining notes are on the crystal's structure and ground state.", "The gap in r²SCAN+rVV10 is typically 20 to 30% too narrow, by our tests."], "caution": "Some of these results are doubtful; see the notes after them.", "values": {"filled_shells": {"H 1s": {"electrons_per_atom": 0.8, "centre_eV": -4.19, "lower_mark_eV": -10.1, "upper_mark_eV": -1.5}, "C 2p": {"electrons_per_atom": 2.9, "centre_eV": -3.84, "lower_mark_eV": -7.7, "upper_mark_eV": -1.5}, "O 2p": {"electrons_per_atom": 4.8, "centre_eV": -2.45, "lower_mark_eV": -6.3, "upper_mark_eV": -0.1}}, "shares_within_0.3_eV_of_the_valence_band_top_percent": {"O 2p": 87, "C 2p": 9, "H 1s": 2, "the rest": 2}, "shares_within_0.3_eV_of_the_conduction_band_bottom_percent": {"C 2p": 49, "O 2p": 29, "H 1s": 10, "the rest": 12}, "shares_of_the_highest_filled_state_percent": {"O 2p": 90, "C 2p": 8, "H 1s": 1, "the rest": 2}, "shares_of_the_lowest_empty_state_percent": {"C 2p": 48, "O 2p": 29, "H 1s": 12, "the rest": 10}}, "structure": {"cell": {"a": 11.589, "b": 4.889, "c": 8.596, "beta": 93.14}, "sites": [["Li", "4e", 0.0013, 0.0983, 0.1442], ["H", "4e", 0.1632, 0.139, 0.3812], ["H", "4e", 0.2428, 0.2297, 0.5506], ["H", "4e", 0.272, 0.7019, 0.363], ["H", "4e", 0.3504, 0.7248, 0.038], ["H", "4e", 0.3537, 0.1225, 0.2408], ["H", "4e", 0.4304, 0.2017, 0.4178], ["H", "4e", 0.4667, 0.5934, 0.8126], ["C", "4e", 0.1207, 0.5891, 0.0781], ["C", "4e", 0.2097, 0.0528, 0.4847], ["C", "4e", 0.3075, 0.6301, 0.9348], ["C", "4e", 0.3947, 0.0332, 0.3466], ["O", "4e", 0.0714, 0.048, 0.6805], ["O", "4e", 0.0971, 0.6639, 0.5486]], "relaxed_in": "r²SCAN+rVV10", "starting_structure": "a measured one from the Crystallography Open Database"}, "ground_state": {"method": "r²SCAN+rVV10", "program": "our DFT code", "energy_above_hull_meV_per_atom": 56, "magnetic_order": "none"}, "notes_on_the_results": {"notes": ["What a shell has below the lowest energy that is counted, as in the 2s bands of N, O and F, is left out, so its count can be short. That limit may run through a band here, so the marks and centres of H 1s may depend on it.", "The remaining notes are on the crystal's structure and ground state.", "Its volume ends 5% smaller than in the measured structure from which it began. The calculation leaves out thermal and zero-point expansion."]}, "run_times": {"this_property": ["Our DFT code, r²SCAN+rVV10 single point with density of states (56 atoms, 45 k-points, 420-point k-mesh for the density of states): 69 s on 16 vCPUs (AMD EPYC)."]}}